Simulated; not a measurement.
{"formula": "Cs2NaAlAs2", "space_group": "Ibam", "property": "spin–orbit splittings at the band edges", "method": {"name": "r²SCAN with spin–orbit coupling", "program": "dft", "known_error": "In our tests on 11 semiconductors with no atom heavier than tellurium, r²SCAN's split-off energies were typically 5% under the measured ones (in Carrier and Wei, arXiv:cond-mat/0403409), while its gaps are usually too narrow, and its spin splittings have had only one test against measurement (Sakano et al., arXiv:1205.3005)."}, "notes": ["The bands, and so the gap, were made self-consistent with spin–orbit coupling, with no atom moved.", "The crystal has an inversion, which with time reversal keeps every level twofold, so no band's spins are split.", "Coordinates of k are in the reciprocal axes of the conventional cell.", "The remaining notes are on the crystal's structure and ground state.", "The gap in r²SCAN+rVV10 is typically 20 to 30% too narrow, by our tests."], "values": {"r²SCAN_gap_without_the_coupling_eV": 1.8, "r²SCAN_gap_with_the_coupling_eV": 1.8, "valence_top_at": "near k = (0.38, 0.04, 0)", "conduction_bottom_at": "Γ", "valence_spin_splitting_meV": 0, "valence_spin_splitting_coefficient_α_eV_Å": 0, "conduction_spin_splitting_meV": 0, "conduction_spin_splitting_coefficient_α_eV_Å": 0}, "structure": {"cell": {"a": 6.856, "b": 16.257, "c": 6.558}, "sites": [["Cs", "8j", 0.2264, 0.176, 0], ["Na", "4a", 0, 0, 0.25], ["Al", "4b", 0.5, 0, 0.25], ["As", "8j", 0.2002, 0.4161, 0]], "relaxed_in": "r²SCAN+rVV10", "starting_structure": "a calculated one, made by putting other elements into a structure from the Materials Project or the Crystallography Open Database and relaxing it with the learned potential PET-OMat"}, "ground_state": {"method": "r²SCAN+rVV10", "program": "dft", "energy_above_hull_meV_per_atom": 0, "magnetic_order": "none"}, "notes_on_the_results": {"notes": ["Without the coupling, neither edge is a threefold level that lies clear of the other bands, so no split-off energy is given."]}, "run_times": {"this_property": ["r²SCAN single point, 2 runs (12 atoms): 5 s (32 k-points) and 10 s (120 k-points) on 4 vCPUs.", "r²SCAN single point with band energies (12 atoms, 32 k-points, bands at 61 k-points): 9 s on 16 vCPUs (AMD EPYC).", "r²SCAN single point with band energies, 2 runs (12 atoms, 32 k-points): 11 s (bands at 11 k-points) and 15 s (bands at 15 k-points) on 4 vCPUs (Intel Xeon).", "r²SCAN+SOC single point with band energies (12 atoms, 32 k-points, with a search for the band edges over many further k-points): 17 s on 16 vCPUs (AMD EPYC).", "Together these used 9.7 vCPU-minutes."]}}